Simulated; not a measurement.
{"formula": "Sr7Mn4O12", "space_group": "P2_1/c", "property": "surface energy and band edges", "of": {"face": "(0 1 0)", "terminations": ["O, with O at 0.24 Å, Sr at 0.70 Å and Mn at 0.78 Å beneath it as cut", "O, with Sr at 0.11 Å beneath it as cut"]}, "method": {"name": "r²SCAN+U (U = 1.7 eV on Mn) on a slab", "program": "dft"}, "notes": ["The cut breaks 24.4 Sr–O (2.48 to 2.88 Å) and 1.4 Mn–O (1.89 Å) bonds per nm², for the two new faces together.", "The slab's two sides differ, so its energy and stress are their means, and any pair of numbers is in the order of the terminations.", "With a U, the d or f electrons at a face may have several states, and no other was sought.", "The slab is bare and stoichiometric. A learned potential (PET-OMat) chose its cut.", "The remaining notes are on the crystal's structure and ground state.", "In our tests on oxides, the gap in r²SCAN with a U missed measured ones by 0.5 eV on average, and was about as often too wide as too narrow.", "r²SCAN+U can choose the wrong magnetic order, or give one to a crystal that really has none."], "caution": "Some of these results are doubtful; see the notes after them.", "values": {"mean_surface_energy_J_per_m2": null, "ionisation_energy_eV": null, "electron_affinity_eV": null}, "structure": {"cell": {"a": 6.957, "b": 9.649, "c": 10.038, "beta": 93.45}, "sites": [["Sr", "2a", 0, 0, 0], ["Sr", "4e", 0.1646, 0.1498, 0.2894], ["Sr", "4e", 0.3529, 0.0105, 0.6713], ["Sr", "4e", 0.5008, 0.6824, 0.4686], ["Mn", "4e", 0.07, 0.6581, 0.9344], ["Mn", "4e", 0.2631, 0.6753, 0.727], ["O", "4e", 0.0038, 0.6023, 0.738], ["O", "4e", 0.1723, 0.2293, 0.5299], ["O", "4e", 0.1792, 0.6664, 0.3295], ["O", "4e", 0.3245, 0.5772, 0.9272], ["O", "4e", 0.3362, 0.5223, 0.6239], ["O", "4e", 0.4925, 0.2429, 0.2875]], "relaxed_in": "r²SCAN+U (U = 1.7 eV on Mn)", "starting_structure": "a measured one from the Crystallography Open Database", "slab": {"atoms": 138, "thickness_A": 28.9, "surface_cell": {"a": 6.96, "b": 10.04, "gamma": 86.6}}}, "ground_state": {"method": "r²SCAN+U", "program": "dft", "energy_above_hull_meV_per_atom": 31, "magnetic_order": "antiferromagnetic"}, "notes_on_the_results": {"notes": ["As cut, the slab has an electric field inside, from a polar cut or from charge that passes between its sides, and it wasn't relaxed. Another termination of this face needn't have one. Such a field tilts a slab's levels, and makes its energy depend on its thickness. So its figures are unreliable, and none is given as a value."], "on_the_method": {"known_error": "None applies, since it gives no value."}}, "run_times": {"this_property": ["The learned potential PET-OMat, first guess at the structure, which DFT may not use (46 atoms): 10 s on 4 vCPUs (Intel Xeon).", "The learned potential PET-OMat, screening and relaxations of candidate slabs, 4 runs: from 2.2 min (at most 96 atoms, 1 face) to 14 min (at most 200 atoms, 6 faces) on 16 vCPUs (AMD EPYC), summing to 26 min.", "r²SCAN+U single point, 21 runs (spin-polarised): from 28 s (46 atoms, 18 k-points) to 12 min (138 atoms, 15 k-points, cell with vacuum) on 16 vCPUs (AMD EPYC), summing to 99 min.", "r²SCAN+U single point, 4 runs (138 atoms, 48 k-points, spin-polarised, cell with vacuum): 23 to 49 min each on 32 vCPUs, summing to 2.1 h.", "r²SCAN+U relaxation in a fixed cell, 12 runs (spin-polarised): from 77 s (46 atoms, 18 k-points, 5 steps) to 23 min (92 atoms, 6 k-points, cell with vacuum, 29 steps) on 16 vCPUs (AMD EPYC), summing to 94 min.", "r²SCAN+U single point with band energies, 4 runs (spin-polarised): from 26 s (46 atoms, 12 k-points, bands at 1 k-point) to 19 min (138 atoms, 15 k-points, bands at 17 k-points, cell with vacuum) on 16 vCPUs (AMD EPYC), summing to 52 min.", "HSE06 single point with band energies (46 atoms, 12 k-points, bands at 2 k-points, spin-polarised): 1.9 min on 32 vCPUs (AMD EPYC).", "HSE06 single point (92 atoms, 2 k-points, spin-polarised, cell with vacuum): 73 min on 32 vCPUs (AMD EPYC).", "HSE06 single point, unfinished (92 atoms, 6 k-points, spin-polarised, cell with vacuum): 20 h on 32 vCPUs (AMD EPYC).", "Together these used 820 vCPU-hours.", "These runs were for 7 cuts of its faces together."]}}